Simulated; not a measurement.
{"film": "amorphous Ga–Zn oxide (Ga:Zn = 1:2)", "defect": "one H in an oxygen vacancy", "series": "Single H atoms in oxygen vacancies in amorphous Ga–Zn oxide (Ga:Zn = 1:2), from site to site", "method": "Plane-wave PAW DFT in our DFT code, at the one k-point (¼, ¼, ¼) and at the film's own fixed lattice. r²SCAN found the structures, with the middle of a smooth cutoff at 330 eV in the searches and then at 540 eV. HSE06, DD-PBE0 and HISS are single points at those structures, at 510 eV. DD-PBE0 has 1/ε∞ = 0.302 of exact exchange, by the film's calculated ε∞, and HISS is a double range-separated hybrid. An even number of electrons was relaxed without spin, and then tested for a lower magnetic state in r²SCAN, but in the hybrids only at saddles with a narrow gap. \"HSE06, relaxed\" is no single point, but has each structure converged again in HSE06. At each charge DFT relaxed starting structures about the site, and for a full shell that stayed there a learned potential proposed more. The lowest form at the site was taken, which needn't be the lowest in the cell. Where hops were searched, it then settled, step by step, into any lower minimum that it reaches with its electrons kept, either over less than 0.2 eV or, if that minimum is no hop away, by a way no higher than its lowest hop. Values are for the settled form unless they say otherwise. Only forms with the H on metal were searched, and a hydroxyl beside trapped electrons may lie lower. Further electrons count as the defect's if a metal within 4.2 Å of the H has a good share of them, so their trap may be a new bond beside it. Some starts at −1 moved metals or an O by 1 to 3 Å to make room for one, and how fast such a form arises is unknown. The learned potential followed up only the first round of those starts, and only where that gave a new or lower form. A formation energy has the Fermi level at the conduction edge, counts O from ½O₂ and H from ½H₂ at rest, and has Kumagai and Oba's correction for a charge's images. A level (q/q′) is the Fermi level at which those charges tie. Levels are counted from the same method's conduction edge in the perfect cell, with its atoms at rest, so a negative one is in the gap and a positive one in the band. That edge is at Γ, from a 2×2×2 mesh. Electrons that spread over more than a quarter of the atoms are the band's, and give no value. Atoms' shares and charges, lengths and harmonic wavenumbers are r²SCAN's. A free energy adds the ideal gas and three modes for each atom that comes or goes, and no other change in the film's vibrations or edges. To see whether the glass itself had relaxed, each full shell's form was undone, with any missing O put back in the best of up to 25 holes. A form one hop away wasn't, and may include such a gain. It's the end of one of the lowest few hops, and others may end lower. In, Ga and Zn count as bonded to O within 2.65, 2.35 and 2.5 Å, and to H within 2.45, 2.2 and 2.25. A bond to O is broken or made if it passes that by 0.15 Å on both sides. Coordinates are in Å from the O, the vacant site, the H or the middle of two H.", "film's_making": "The film is modelled by 7 cubic, periodic and stoichiometric cells of 156 atoms, with no surface and no hydrogen of their own. A learned potential cooled each from a melt, at 30 K/ps from 1,900 to 700 K, at no pressure. Most compositions were cooled more slowly, but those like this one then tend to crystallise. 1 more of this film's cells was dropped for beginning to crystallise. r²SCAN relaxed the cells to zero pressure, though a cube keeps a shear stress of about 1 GPa, and aged them: it put a vacancy (neutral, and +2) or a proton at each O, or a hydride beside each metal atom, relaxed, undid that and relaxed again, and kept any form that was over 0.04 eV lower with no O–O or metal–metal bond. A wider search can still find lower ones. A sputtered or ALD film isn't made so, and its structure may differ.", "known_errors": "At 34 sites r²SCAN's search was repeated with twice the effort and another seed. Of their 60 forms, 49 kept their energy within 0.05 eV. Seven came out lower, by up to 0.4 eV (about 30% of r²SCAN's gap), and four higher, by up to 0.75. Forms in five compositions were relaxed again in cells eight times as large, in r²SCAN at the lower cutoff and with no new search. Some bare vacancies then gave their electrons to the band, and fell by 0.4 to 1.5 eV (30% of r²SCAN's gap or more), so the small cell can hold forms that a film wouldn't. They were all three neutral ones whose filled level lay within 0.3 eV of the conduction edge, three of 13 from there to 0.7, and seven of nine at +1 within 0.6, but none of 13 deeper forms. With electrons kept at the defect, 39 levels moved by 0.05 eV (root mean square; 4% of that gap), and 81 formation energies by 0.06, but 20 others, in which more than five atoms move over 0.5 Å, by 0.18 (15%). At the same structures, 16 r²SCAN levels differed in VASP by 0.04 eV, and 40 formation energies by 0.07 (root mean squares; 3 and 5% of the gap). From each method's conduction edge, 29 levels lay on average 0.57 eV higher in r²SCAN than in the RPA with G₀W₀'s edge, and 0.40 higher in HSE06 (19 and 14% of G₀W₀'s gap). DD-PBE0's and HISS's differed from the RPA's by 2 and 5% of it (root mean squares), though their gaps are 17% wider. Those tests were made before starts that rearrange the film were added at −1. With about twice the starts, that form's energy then stayed within 0.05 eV at 11 of 16 sites, fell at two, by up to 0.7 eV (about half of r²SCAN's gap), and rose at three, by up to 0.5. In cells eight times as large, 20 forms with two electrons trapped beside one H were relaxed again too. Five of the nine whose filled level lay over r²SCAN's conduction edge or within 0.3 eV of it gave them to the band, but none of 11 deeper ones. With their electrons kept, their levels moved by 0.05 eV (root mean square; 3% of r²SCAN's gap). ", "lab_check": "We found no measured thermodynamic level or formation energy of this defect in an amorphous film, so those and their trends with composition are unchecked. In crystalline ZnO, r²SCAN makes H on an O site a shallow donor, as is observed. Five of hydrogen's harmonic wavenumbers in crystalline ZnO and In₂O₃ were 5.3% from measured ones in r²SCAN (root mean square, with the stretches' anharmonicity taken out), which just misses our bar of 5%. This defect's two were 8% low and 5% high. HSE06's gap of amorphous InGaZnO₄ is 21% under measured ones, and DD-PBE0's and HISS's are 8 to 9% over.", "cell": {"atoms": "Ga24 Zn48 O84", "side_Å": 12.45, "film's_density_g/cm³": 5.14}, "site": "cell 2, site 134 (Zn4), an O that was chosen at random, apart from its cell's others, but its defect then led to a lower form of the cell, in which it needn't be a typical one", "that_O_in_the_perfect_film": {"its_metals_(and_how_many_O_each_has)": "Zn at 1.96 Å (4 O), Zn at 1.98 Å (4 O), Zn at 2.01 Å (4 O), Zn at 2.04 Å (4 O)", "Bader_charge_e": -1.28, "electron's_potential_energy_over_the_mean_at_O_eV": 0.07, "atoms_within_3.5_Å_xyz": "O 0.00 0.00 0.00; Zn 0.37 -1.65 -0.98; Zn -1.20 1.33 -0.85; Zn 1.14 1.64 0.27; Zn 0.91 -0.66 1.70; O 2.65 -0.80 0.76; O -0.33 2.97 -0.10; O 2.18 1.37 -1.56; Ga 2.92 -0.24 -1.01; O -0.70 1.48 -2.77; O -1.54 1.77 2.24; O 1.21 0.84 2.90; O -0.02 -2.23 2.40; O -0.63 -1.82 -2.66; O -3.08 1.35 -0.66; O 2.26 -1.65 -2.01"}, "cell's_gap_eV": {"r²SCAN": 1.49, "HSE06": 2.69, "DD-PBE0": 3.9, "HISS": 3.63, "HSE06, relaxed": 2.71}, "calculated_static_permittivity_in_the_correction": 10.6, "charges": [{"charge": "+1", "starting_structures": "28", "hydrogen_is": "H on metal", "hydrogen": [{"nearest_O_Å": 2.941, "its_metals": "Zn at 1.71 Å (3 O), Zn at 1.75 Å (3 O)", "Bader_charge_e": -0.45}], "from_the_chosen_site_Å": 0.51, "film's_change": {"furthest_move": "Zn by 1.29 Å", "move_over_0.5_Å": "2 Zn and 1 O", "bonds_broken": "2 Zn–O", "bonds_made": "3 Zn–O"}, "atoms_within_3.5_Å_xyz": "H 0.00 0.00 0.00; Zn 0.60 -1.42 -0.74; Zn -0.63 1.52 -0.59; Zn 1.54 -0.54 2.29; O -0.33 -1.57 -2.46; O -0.35 1.72 -2.53; O -2.59 1.60 -0.45; O 2.96 -0.50 1.04; O -0.01 3.18 0.26; Zn -3.19 -0.20 -0.02; O 2.42 1.66 -1.32; Ga 3.16 0.13 -0.70; Zn -1.17 0.03 -3.05; O 2.49 -1.31 -1.68; O 0.27 -1.97 2.64; O 1.24 -3.11 -0.08; Zn 1.44 2.73 1.56", "H's_wavenumbers_cm⁻¹": [1383, 838, 568], "formation_energy_eV": {"r²SCAN": 3.19, "HSE06": 3.28, "DD-PBE0": 3.78, "HISS": 3.79, "HSE06, relaxed": 3.28}, "of_which_the_images'_correction_in_r²SCAN_eV": 0.12, "to_add_for_a_free_energy_eV": {"note": "Those two gases can't be in equilibrium together. In H₂, water sets a far lower potential for O, which wasn't calculated."}}, {"charge": "0", "starting_structures": "10, of which 7 gave electrons to the conduction band and 1 trapped their charge elsewhere in the film", "hydrogen_is": "H on metal", "hydrogen": [{"nearest_O_Å": 2.743, "its_metals": "Zn at 1.72 Å (3 O), Zn at 1.79 Å (3 O)", "Bader_charge_e": -0.46}], "trapped_electrons": {"of_the_highest_filled_level": "Zn with 2 O has 25% (and gains 0.35 e), Zn with 3 O has 22% (and gains 0.32 e)", "closest_of_those_metals": "Zn–Zn at 2.48 Å, against 3.03 in the perfect film"}, "from_the_chosen_site_Å": 0.28, "film's_change": {"furthest_move": "Zn by 1.91 Å", "move_over_0.5_Å": "5 Zn, 2 O and 2 Ga", "bonds_broken": "2 Ga–O and 7 Zn–O", "bonds_made": "2 Ga–O and 4 Zn–O"}, "trapped_electrons'_Kohn–Sham_level_eV": {"r²SCAN": -0.78, "HSE06": -1.56, "DD-PBE0": -2.68, "HISS": -2.25, "HSE06, relaxed": -1.52}, "formation_energy_eV": {"r²SCAN": 5.02, "HSE06": 4.96, "DD-PBE0": 4.98, "HISS": 5.09, "HSE06, relaxed": 4.95}}, {"charge": "−1", "starting_structures": "115, of which 46 gave electrons to the conduction band, 6 trapped their charge elsewhere in the film, 4 went to another place or bonding and 12 were passed over, as undoing such a form left the glass itself lower", "hydrogen_is": "H on metal", "hydrogen": [{"nearest_O_Å": 2.689, "its_metals": "Zn at 1.74 Å (3 O), Zn at 1.80 Å (3 O), Zn at 2.14 Å (4 O)", "Bader_charge_e": -0.47}], "trapped_electrons": {"of_the_highest_filled_level": "Zn with 2 O has 25% (and gains 0.57 e), Zn with 3 O has 25% (and gains 0.58 e)", "closest_of_those_metals": "Zn–Zn at 2.29 Å, against 3.03 in the perfect film"}, "from_the_chosen_site_Å": 0.3, "film's_change": {"furthest_move": "Zn by 1.87 Å", "move_over_0.5_Å": "5 Zn, 3 O and 2 Ga", "bonds_broken": "2 Ga–O and 7 Zn–O", "bonds_made": "2 Ga–O and 4 Zn–O"}, "atoms_within_3.5_Å_xyz": "H 0.00 0.00 0.00; Zn 0.22 -1.46 -0.92; Zn 0.72 -0.43 1.59; Zn 0.46 2.00 -0.60; O 2.48 -0.65 0.79; Ga 2.77 -0.05 -0.96; O -0.81 -1.44 -2.54; O 2.05 1.49 -1.67; O -0.22 -1.98 2.40; Zn -2.73 1.49 0.59; O -0.66 1.79 -2.55; O 2.08 -1.46 -1.95; O 0.92 0.92 3.00; O 0.81 -3.16 -0.26; O -1.56 2.12 1.99; O 2.07 2.48 0.75; Zn -1.70 0.23 -3.02", "H's_wavenumbers_cm⁻¹": [1125, 1018, 641], "trapped_electrons'_Kohn–Sham_level_eV": {"r²SCAN": -0.2, "HSE06": -0.84, "DD-PBE0": -1.89, "HISS": -1.34, "HSE06, relaxed": -0.87}, "formation_energy_eV": {"r²SCAN": 4.96, "HSE06": 4.58, "DD-PBE0": 4.09, "HISS": 4.32, "HSE06, relaxed": 4.55}, "of_which_the_images'_correction_in_r²SCAN_eV": 0.1, "to_add_for_a_free_energy_eV": {"note": "Those two gases can't be in equilibrium together. In H₂, water sets a far lower potential for O, which wasn't calculated."}}], "level_(+1/−1)_from_the_conduction_edge_eV": {"r²SCAN": 0.89, "HSE06": 0.65, "DD-PBE0": 0.16, "HISS": 0.26, "HSE06, relaxed": 0.63}, "stable_charge_at_the_conduction_edge,_before_any_hop": {"r²SCAN": "+1", "HSE06": "+1", "DD-PBE0": "+1", "HISS": "+1", "HSE06, relaxed": "+1"}, "those_methods_agree_on_it": true, "repeats": [{"method": "r²SCAN in VASP 6.6.1, with its usual PAW potentials (In_d, Ga_d, Zn, O and H), at 600 eV and at the same k-point and structures. Where a filled level lies within 0.5 eV of the conduction edge, the lower of a singlet and a triplet is taken. A charged cell's PBEsol start warns of BRMIX, as it begins from neutral atoms. The gases, the alignment, the gap and the edge are VASP's own, the last two from a run at Γ alone.", "cell's_gap_eV": 1.45, "formation_energy_by_charge_eV": {"+1": 3.29, "−1": 5.12}, "level_(+1/−1)_from_the_conduction_edge_eV": 0.91}], "notes": ["Adding this defect and undoing it lowered the cell by 0.32 eV in r²SCAN, so the search began again from the lower cell, in which the chosen O may have moved, and all values are counted from that.", "At charge −1, in r²SCAN, the highest filled level lies over the conduction edge or within 0.3 eV of it, so in a larger cell the band may take its electrons.", "At charge −1, the film doesn't go back once the defect is undone, but in r²SCAN stays 0.24 eV over where it began."], "note_on_the_runs": "A run of rough relaxations has up to four, with the time of all and the steps of the longest.", "run_times": ["rough r²SCAN relaxations of a search, in our DFT code, 138 runs (156 atoms): 60 to 3,032 s each on 4 vCPUs (AMD EPYC, AMD EPYC 9755, Intel Xeon).", "relaxations with a learned potential, and not DFT, 4 runs (156 atoms): 4 to 9 s each on one shared H100.", "r²SCAN relaxation and single point, in our DFT code, 7 runs (156 atoms): 184 to 1,205 s each on 8 vCPUs (AMD EPYC, AMD EPYC 9755, Intel Xeon).", "single points in HSE06, DD-PBE0, HISS, with the search for lower states, in our DFT code, 5 runs (156 atoms): 35 to 208 s each on one H100.", "HSE06 relaxation and single point, in our DFT code, 5 runs (156 atoms): 20 to 69 s each on one H100.", "rough r²SCAN relaxations of a search, in our DFT code, 2 runs (156 atoms): 10 to 11 s each on one H100.", "r²SCAN force constants by finite differences, in our DFT code, 3 runs (156 atoms): 309 to 372 s each on 8 vCPUs (AMD EPYC 9755, Intel Xeon).", "the molecule O₂ in each method, in our DFT code (2 atoms): 43 s on one H200.", "the molecule H₂ in each method, in our DFT code (2 atoms): 42 s on one H200.", "single points in r²SCAN, HSE06, DD-PBE0, HISS, with the search for lower states, in our DFT code (156 atoms): 99 s on one H100.", "single points in HSE06, with the search for lower states, in our DFT code (156 atoms): 34 s on one H100."]}